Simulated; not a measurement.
{"film": "amorphous In–Ga oxide (In:Ga = 1:1)", "defect": "one added H", "method": "Plane-wave PAW DFT in VASP 6.6.1, with the potentials In_d, Ga_d_GW, Zn, O and H, at 450 eV, in a periodic amorphous cell of about 72 metal atoms, made self-consistent at the one k-point (¼, ¼, ¼). Each run begins with a rough one in PBEsol, which in a charged cell gives a BRMIX warning, as it starts from neutral atoms. Every run is a single point at a structure that r²SCAN relaxed in our DFT code, in a cell that a learned potential had quenched. A defect's structure is a minimum from a search about one site. It needn't be the lowest there, nor its charge the stable one. The cell has one defect for about 100 O, and a uniform background cancels any charge. Its O are matched to the perfect film's by the least movement, which also names any vacant site, and a distance from the defect is from the nearest of that site and its H. The O K edge is the absorption of X-rays by one O's 1s electron, in the dipole approximation, as the mean of three polarisations. The cell is made self-consistent, without spin, with a whole 1s electron or half of one taken from that O and from the cell, in the meta-GGA r²SCAN or LAK. With that density held, the empty levels are found at four special k-points. A line's energy is its level, plus the cost in total energy of the whole hole in the same functional, plus one constant for each method, which puts crystalline ZnO's highest peak at 537.6 eV, the median of seven published spectra, which span 1.1 eV. Lines are Gaussians, 1 eV wide at half height, and there are no vibrations or excitations of a second electron. Everything is for 528 to 548 eV. The edge is where the cross-section first reaches 0.25 Mb, the mean energy is weighted by it, and a peak is a maximum that stands out by 3% of the highest. An initial-state shift is the depth of r²SCAN's 1s level with no hole, less the mean in the perfect cell. For that, the levels of the half of the atoms that lie furthest from the defect are aligned with the perfect cell's. The O is the hydroxyl's, or at a vacancy the one within 4 Å whose level the vacancy changes most, up or down. It's compared with the O at the same site of the perfect film. A film's spectrum would be the mean over all its O. The initial-state shifts aren't corrected for the charged defect's periodic images or background. In, Ga and Zn count as bonded to O within 2.65, 2.35 and 2.5 Å, and to H within 2.45, 2.2 and 2.25, and H to O within 1.3.", "film's_making": "The film is modelled by 8 cubic, periodic and stoichiometric cells of 180 atoms, with no surface and no hydrogen of their own. A learned potential cooled each from a melt, at 10 K/ps from 1,900 to 700 K, at no pressure. r²SCAN relaxed the cells to zero pressure, though a cube keeps a shear stress of about 1 GPa, and aged them: it put a vacancy (neutral, and +2) or a proton at each O, or a hydride beside each metal atom, relaxed, undid that and relaxed again, and kept any form that was over 0.04 eV lower with no O–O or metal–metal bond. A wider search can still find lower ones. A sputtered or ALD film isn't made so, and its structure may differ.", "known_errors": "At three sites in r²SCAN with a whole hole, a 3×3×3 mesh in place of the four k-points changed the cross-section by 1% on average, and moved the edge and peaks by at most 0.1 eV, though a faint peak can come or go. No larger cell was tried, and no second code has repeated a spectrum.", "lab_check": "Six measured peaks of crystalline β-Ga₂O₃, In₂O₃ and Mg(OH)₂ were compared with our nearest ones. On the scale that we had fixed beforehand, from the highest peaks of ZnO and MgO, r²SCAN's with a whole hole were 1.0 eV off on average, or 30% of the peaks' spacing, which misses our bar of 15%. That matched different peaks of MgO, so after seeing the spectra we set the scale here on ZnO alone. On it the miss is 0.5 eV (15%) with a whole hole in either functional, which is no fresh test. Half a hole does as well on the oxides, but gives no separate first peak in the hydroxide. The heights weren't checked, and we found no measured spectrum of a film like these or of a defect.", "series": "O K edges: added H atoms in amorphous In–Ga oxide (In:Ga = 1:1)", "cell": {"name": "cell 8, site 135", "atoms_with_no_defect": "In36 Ga36 O108", "side_Å": 13.16, "film's_density_g/cm³": 6.02}, "charge": "+1", "hydrogen_is": "a hydroxyl", "atoms_within_4_Å_of_the_defect_or_described_below,_by_their_numbers_in_this_cell,_xyz_in_Å": "H 180: 0.00 0.00 0.00; O 106: 0.91 0.45 0.03; O 171: -1.25 -0.86 -0.39; Ga 64: 1.89 -0.35 -1.35; Ga 49: 1.30 0.97 1.79; Ga 62: -0.51 -2.05 -1.63; O 167: 1.36 -2.08 -1.32; Ga 53: -1.73 -1.91 1.18; In 2: -2.53 0.61 -1.22; O 112: -1.97 2.08 0.47; O 144: -0.08 -2.19 1.91; O 76: -0.02 0.46 2.89; O 177: -1.06 1.50 -2.53; O 122: 1.54 0.54 -2.93; O 121: -2.70 -0.56 2.02; O 86: 0.70 3.30 -0.90; In 10: -1.93 1.40 2.65; O 100: -0.83 -3.50 -0.58; Ga 71: -1.01 3.51 -0.23; O 93: 1.51 2.80 1.87; O 99: 3.02 0.39 2.11; O 128: 3.62 0.16 -1.08; In 11: 0.83 -3.71 0.81; In 27: 0.74 2.55 -2.87; O 73: -0.85 -1.77 -3.39", "O": "atom 106", "is": "a hydroxyl's O", "neighbours_(and_how_many_O_each_metal_has)": "Ga at 1.87 Å (4 O), Ga at 1.88 Å (4 O); H at 1.014 Å", "from_the_defect_Å": 1.01, "in_the_perfect_film": "Ga at 1.77 Å (4 O), Ga at 1.79 Å (4 O)", "moved_from_there_Å": 0.39, "initial-state_shift_in_r²SCAN_eV": 1.25, "of_which_the_change_from_the_perfect_film_eV": 1.94, "absorption_in_the_perfect_film": {"cross-section_in_Mb_at_every_0.5_eV_from_528_eV": {"r²SCAN, whole hole": "0.00 0.00 0.00 0.00 0.01 0.03 0.08 0.17 0.33 0.49 0.61 0.70 0.74 0.83 0.86 0.86 0.89 0.87 0.80 0.75 0.69 0.65 0.63 0.67 0.65 0.54 0.47 0.44 0.44 0.42 0.39 0.37 0.35 0.33 0.31 0.30 0.29 0.31 0.34 0.36 0.36", "r²SCAN, half a hole": "0.00 0.00 0.00 0.00 0.02 0.04 0.09 0.17 0.27 0.37 0.50 0.58 0.66 0.78 0.82 0.87 0.92 0.96 1.00 0.96 0.90 0.82 0.83 0.88 0.81 0.70 0.65 0.63 0.60 0.55 0.50 0.46 0.43 0.40 0.37 0.34 0.33 0.35 0.39 0.41 0.41", "LAK, whole hole": "0.00 0.00 0.00 0.00 0.01 0.03 0.09 0.19 0.34 0.49 0.60 0.68 0.74 0.81 0.82 0.83 0.86 0.83 0.77 0.74 0.69 0.66 0.65 0.67 0.63 0.52 0.44 0.42 0.42 0.42 0.39 0.36 0.34 0.33 0.31 0.29 0.28 0.30 0.34 0.36 0.36"}, "peaks_in_eV_(and_Mb)": {"r²SCAN, whole hole": "536.1 (0.89), 539.6 (0.68)", "r²SCAN, half a hole": "537.0 (1.00), 539.5 (0.88)", "LAK, whole hole": "536.0 (0.86), 539.5 (0.67)"}, "edge_eV": {"r²SCAN, whole hole": 531.78, "r²SCAN, half a hole": 531.88, "LAK, whole hole": 531.73}, "mean_energy_eV": {"r²SCAN, whole hole": 538.53, "r²SCAN, half a hole": 538.97, "LAK, whole hole": 538.51}}, "absorption_with_the_defect": {"cross-section_in_Mb_at_every_0.5_eV_from_528_eV": {"r²SCAN, whole hole": "0.00 0.00 0.00 0.00 0.00 0.00 0.00 0.00 0.00 0.00 0.02 0.07 0.17 0.34 0.48 0.62 0.71 0.81 0.94 0.92 1.08 1.51 1.79 1.63 1.19 0.89 0.80 0.79 0.74 0.60 0.49 0.49 0.52 0.47 0.37 0.29 0.25 0.23 0.23 0.22 0.20", "r²SCAN, half a hole": "0.00 0.00 0.00 0.00 0.00 0.00 0.00 0.00 0.00 0.01 0.04 0.08 0.16 0.24 0.33 0.43 0.49 0.63 0.74 0.73 0.85 1.08 1.38 1.45 1.25 1.08 1.14 1.35 1.35 1.09 0.91 0.91 0.87 0.72 0.55 0.41 0.34 0.32 0.31 0.27 0.25", "LAK, whole hole": "0.00 0.00 0.00 0.00 0.00 0.00 0.00 0.00 0.00 0.00 0.02 0.06 0.15 0.31 0.46 0.59 0.70 0.82 0.97 0.95 1.05 1.45 1.75 1.61 1.19 0.88 0.77 0.76 0.74 0.62 0.48 0.46 0.49 0.48 0.40 0.30 0.24 0.23 0.23 0.22 0.20"}, "peaks_in_eV_(and_Mb)": {"r²SCAN, whole hole": "539.0 (1.80)", "r²SCAN, half a hole": "539.3 (1.47), 541.7 (1.39)", "LAK, whole hole": "539.1 (1.76)"}, "edge_eV": {"r²SCAN, whole hole": 534.24, "r²SCAN, half a hole": 534.6, "LAK, whole hole": 534.33}, "mean_energy_eV": {"r²SCAN, whole hole": 539.84, "r²SCAN, half a hole": 540.73, "LAK, whole hole": 539.86}}, "change_from_the_perfect_film_eV": {"edge": {"r²SCAN, whole hole": 2.46, "r²SCAN, half a hole": 2.71, "LAK, whole hole": 2.6}, "mean energy": {"r²SCAN, whole hole": 1.31, "r²SCAN, half a hole": 1.76, "LAK, whole hole": 1.35}}, "run_times": ["r²SCAN ground state, with core levels and field gradients, in VASP, 2 runs (180 to 181 atoms): 588 to 702 s each on 16 vCPUs (AMD EPYC, Intel Xeon).", "r²SCAN single point with a core hole, and its absorption at that density, in VASP, 2 runs (180 to 181 atoms): 1,968 to 2,690 s each on 16 vCPUs (Intel Xeon).", "r²SCAN single point with half a core hole, and its absorption at that density, in VASP, 2 runs (180 to 181 atoms): 2,384 to 2,780 s each on 16 vCPUs (AMD EPYC).", "LAK single point with a core hole, and its absorption at that density, in VASP, 2 runs (180 to 181 atoms): 2,740 to 3,469 s each on 16 vCPUs (Intel Xeon).", "LAK ground state, with core levels and field gradients, in VASP, 2 runs (180 to 181 atoms): 695 to 841 s each on 16 vCPUs (Intel Xeon)."]}